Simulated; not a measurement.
{"formula": "ZnIn2S4", "space_group": "Fd-3m", "property": "point defect", "of": {"defect": "In on Zn's site"}, "method": {"name": "DD-RSH-CAM supercell at one k-point, with the atoms held where r²SCAN left them after a search in PBEsol, and corrected for its size", "program": "VASP 6.6.1, with our DFT code for the band gap and the permittivities, and pydefect 0.10.1 for the correction"}, "notes": ["Charges from +1 to −1 were calculated, in a supercell of 56 atoms whose images lie 10.6 Å apart. There, at one mean-value k-point, away from Γ, VASP relaxed twelve defect structures with PBEsol, and then, with r²SCAN, the best at each charge that the defect held. A relaxation stops, often at its first step in the second functional, once it is predicted to gain under 4 meV more in the first or 8 meV in the second, and that gain is counted. One that runs out of steps may have up to 50 meV left. The size correction (after Kumagai and Oba) uses a static permittivity of 13.0.", "VASP then ran DD-RSH-CAM on four of the defect's structures and on the perfect cell, with the atoms held. Those are the states that were stable in r²SCAN or might become so, and the hybrid hasn't tested any other charge. The valence-band top is the perfect cell's highest level, moved by r²SCAN's step from its k-point to the true top, and the gap of 2.8 eV is DD-RSH-CAM's by our DFT code. DD-RSH-CAM's share of exact exchange falls from 100% at short range to 15% at long range, which is the inverse of the crystal's electronic permittivity, and is half way between at 0.4 Å.", "Only the nearest neighbours are listed, so longer bonds may be left out.", "The remaining notes are on the crystal's structure and ground state.", "The gap in r²SCAN is typically 20 to 30% too narrow, by our tests."], "caution": "Some of these results are doubtful; see the notes after them.", "values": {"host_band_gap_eV": 2.77, "stable_charges": [1, -1], "further_charges_may_be_stable": true, "transition_levels": [{"charges": "+1/-1", "above_valence_band_eV": 2.69, "below_conduction_band_eV": 0.08}]}, "structure": {"origin_choice": 2, "cell": {"a": 10.641}, "sites": [["Zn", "8a", 0.125, 0.125, 0.125], ["In", "16d", 0.5, 0.5, 0.5], ["S", "32e", 0.254, 0.254, 0.254]], "relaxed_in": "r²SCAN", "starting_structure": "a calculated one from the Materials Project"}, "ground_state": {"method": "r²SCAN", "program": "our DFT code", "energy_above_hull_meV_per_atom": 0, "magnetic_order": "none"}, "notes_on_the_results": {"notes": ["As the Fermi level rises through the gap, the defect's charge goes from +1 to −1. (+1/−1) lies 2.69 eV above the valence-band top and 0.08 eV below the conduction-band bottom. It takes more than one electron at once, but there the charge 0 lies 0.07 eV higher by a hydrogen-like estimate, so near that a negative U isn't shown.", "Counting from the valence-band top, the study from r²SCAN's energies, in HSE06's gap of 2.4 eV, has (+1/0) shallow, about 0.013 eV from the conduction-band bottom by a hydrogen-like model.", "At a charge of +1, it has 4 S at 2.46 Å, where Zn had 4 S at 2.38 Å. At a charge of −1, it has 6 S at 2.60 to 3.03 Å and 1 Zn at 3.03 Å, where Zn had 4 S at 2.38 Å (of which 1 S is now 4.08 Å away), and lies 1.7 Å off the site.", "A charge of 0 came out stable in r²SCAN, and here its energy is only an estimate, so the level that skips it may be false.", "The level (+1/−1) lies so near the conduction-band bottom that the charge −1 may not be stable."], "on_the_method": {"known_error": "This sort of defect wasn't checked systematically, but donors' levels deeper than 0.1 eV were 0.4 eV from measured ones on average, and anion vacancies' 0.2 eV."}}, "run_times": {"this_property": ["Our DFT code, r²SCAN DFPT permittivity and Born charges with their ground state (14 atoms, 4×4×4 k-mesh, further k-points of its own for the field's response): 14 s on 16 vCPUs (AMD EPYC).", "Our DFT code, RPA@r²SCAN dielectric matrix at one q-point with its ground state (14 atoms, 1 k-point, 1,257 empty bands, 150 eV screening cutoff): 20 s on 16 vCPUs (Intel Xeon).", "Our DFT code, DD-RSH-CAM single point (14 atoms, 3×3×3 k-mesh): 29 s on 16 vCPUs (Intel Xeon).", "Our DFT code, DD-RSH-CAM's screened stand-in single point with band energies (14 atoms, 3×3×3 k-mesh, bands at 1 k-point): 61 s on 16 vCPUs (Intel Xeon).", "Our DFT code, r²SCAN single point (14 atoms, 3×3×3 k-mesh): 7 s on 4 vCPUs (Intel Xeon).", "Our DFT code, HSE06 single point with band energies (14 atoms, 3×3×3 k-mesh, bands at 1 k-point): 37 s on 16 vCPUs (Intel Xeon).", "Our DFT code, r²SCAN single point with band energies (14 atoms, 4×4×4 k-mesh, bands at 4 k-points): 8 s on 4 vCPUs (Intel Xeon).", "Our DFT code, r²SCAN DFPT Γ-point phonons, permittivity and Born charges with their ground state (14 atoms, 4×4×4 k-mesh, further k-points of its own for the field's response): 37 s on 16 vCPUs (AMD EPYC).", "pydefect, finite-size charge corrections, 13 runs: 2 to 3 s each on 4 vCPUs, summing to 33 s.", "Its runs, timed or not, include those on the perfect crystal, and the semilocal search for the defect's structures."]}}